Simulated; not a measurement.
{"material": "amorphous Ta₅₃La₂₁Si₁₈Ti₈ oxide", "nominal_atomic_percent": {"La": 6.65, "O": 68.35, "Si": 5.7, "Ta": 16.77, "Ti": 2.53}, "how_its_cells_were_made": "The learned potential PET-MAD-S 1.6 cooled 6 melts of about 100 atoms (starting temperature 4000 to 4400 K) at 88 to 96 K/ps, with its pressure corrected to DFT's, to 45% of their starting temperature, and then to 300 K in a few ps. VASP, in r²SCAN+rVV10 without spin, then relaxed each glass's atoms and volume at 0 K. Springs kept the hot anions from pairing. So fast a quench leaves more disorder than a real glass has, and the composition may really crystallise or unmix.", "cell": "Number 5 of 5. One cell's values scatter about the glass's.", "atoms_in_the_cell": {"La": 7, "O": 69, "Si": 6, "Ta": 17, "Ti": 2}, "structure": {"method": "A learned potential's quench, last relaxed in r²SCAN+rVV10 by our DFT code.", "cubic_cell_side_angstrom": 11.287, "positions_angstrom": {"La": [[10.32, 10.45, 2.67], [4.43, 8.88, 5.28], [7.59, 8.47, 0.29], [9.92, 4.7, 3.96], [4.69, 11.14, 8.65], [10.82, 9.7, 6.23], [11.14, 9.37, 10.34]], "O": [[1.89, 1.89, 1.11], [9.48, 11.03, 0.18], [0.77, 3.63, 2.86], [10.06, 4.75, 7.26], [0.73, 10.48, 1.08], [7.56, 6.8, 8.35], [7.72, 6.07, 10.9], [1.91, 1.43, 3.85], [6.95, 0.55, 8.35], [6.83, 0.99, 5.37], [1.17, 0.42, 9.96], [8.07, 3.38, 0.36], [4.06, 11.22, 4.79], [8.43, 9.21, 2.24], [0.89, 4.11, 0.38], [10.02, 7.57, 7.56], [3.33, 1.87, 8.57], [0.71, 8.89, 4.02], [3.63, 6.98, 9.09], [3.53, 9.29, 7.58], [7.78, 6.73, 2.18], [1.31, 6.48, 11.04], [2.26, 7.69, 5.86], [8.0, 4.26, 8.94], [5.41, 6.77, 6.3], [2.15, 5.28, 4.41], [10.93, 0.39, 4.48], [5.77, 1.53, 2.84], [9.4, 8.9, 4.6], [3.06, 5.31, 1.34], [8.87, 8.64, 9.67], [7.99, 6.3, 4.84], [0.98, 8.74, 8.31], [4.0, 0.25, 10.91], [10.12, 7.75, 0.51], [6.01, 10.43, 1.67], [5.73, 10.18, 6.67], [8.21, 0.93, 2.4], [10.32, 5.18, 10.16], [5.0, 7.91, 1.2], [1.38, 5.96, 7.77], [10.51, 2.1, 1.4], [9.66, 5.0, 1.61], [5.69, 5.16, 1.23], [3.06, 4.6, 10.06], [7.58, 3.95, 3.01], [2.72, 9.44, 11.22], [9.85, 2.23, 7.6], [0.69, 3.14, 8.79], [5.58, 9.49, 10.34], [3.11, 7.51, 3.14], [3.83, 2.99, 3.81], [7.0, 1.06, 0.27], [3.4, 11.04, 1.98], [11.15, 6.42, 5.17], [8.17, 9.23, 7.18], [9.19, 0.15, 6.2], [5.67, 5.34, 9.56], [0.54, 0.8, 6.92], [0.09, 3.24, 5.22], [3.91, 4.65, 7.74], [10.3, 10.76, 8.63], [6.44, 8.74, 4.17], [9.85, 2.11, 10.02], [6.29, 3.77, 5.41], [5.26, 5.99, 3.74], [0.4, 6.46, 2.45], [8.87, 2.61, 4.8], [2.37, 3.03, 6.26]], "Si": [[4.16, 5.48, 9.09], [8.59, 8.06, 8.2], [6.7, 0.6, 1.81], [7.24, 5.62, 9.41], [2.15, 5.13, 0.03], [0.65, 2.87, 1.46]], "Ta": [[7.0, 2.49, 4.29], [2.45, 7.8, 7.76], [2.49, 3.36, 8.06], [9.85, 3.85, 8.95], [7.38, 11.01, 6.81], [2.16, 0.15, 0.34], [7.57, 4.9, 1.32], [11.14, 1.08, 8.66], [8.9, 1.51, 0.38], [3.66, 1.02, 3.44], [10.87, 6.11, 0.66], [1.4, 7.17, 3.96], [10.39, 1.68, 5.69], [2.06, 3.42, 4.4], [4.5, 9.75, 0.51], [8.01, 8.01, 3.71], [4.44, 6.36, 2.12]], "Ti": [[11.08, 6.17, 6.98], [6.25, 5.7, 5.26]]}}, "density": {"method": "The volume that VASP's r²SCAN+rVV10 gave after the learned potential's quench.", "known_error": "It was 4% from the measured density (root mean square) in 45 oxide glasses and dense films.", "g_per_cm3": 6.25}, "thermal_conductivity": {"method": "Calculated by the harmonic theory of Allen and Feldman, in r²SCAN+rVV10 without spin, by our plane-wave PAW DFT code. That relaxed the cell's atoms again at its volume, to 0.003 eV/Å, and found its force constants by perturbation theory, at 500 eV and Γ. They were interpolated to 4×4×4 wavevectors, with the long-ranged forces of the Born charges. A mode's diffusivity sums its couplings to the others by the heat flux, and we gave that sum's delta function a Gaussian's standard deviation of 1.1 meV, which is four spacings of the lower half of the modes. The modes have Bose–Einstein statistics, and the structure is frozen at every temperature. Anharmonicity, the long free paths of sound waves, any electrons' heat and a film's interfaces are left out.", "known_error": "It usually reads low, and it failed its check on films. For about 55 bulk oxide glasses at room temperature, it gave a median 0.8 of the measured value, and 0.65 to 1.1 for eight in ten. About a quarter of those were measured as diffusivities, which we multiplied by our own heat capacities. For 19 oxide and nitride films the median was 0.8 too, but that range was 0.5 to 1.6, and it predicted the changes between one laboratory's films no better than assuming none. In–Zn and In–Ga–Zn oxides read 0.45 to 0.75, and no oxide of Hf or Zr could be checked. Other temperatures are nearly unchecked, and the cold values can be much lower still, as Si₃N₄'s was at 100 K.", "at_300_k_w_per_m_k": 0.646, "along_x_y_and_z_at_300_k_w_per_m_k": [0.689, 0.616, 0.634], "by_temperature_w_per_m_k": {"100 K": 0.344, "150 K": 0.459, "200 K": 0.541, "250 K": 0.601, "300 K": 0.646, "400 K": 0.707, "500 K": 0.743, "600 K": 0.766}}, "dielectric_response": {"method": "Perturbation theory in r²SCAN+rVV10 by our DFT code, on a shifted 2×2×2 mesh, with the ions' part from the harmonic modes at Γ. One soft mode can dominate that part in a cell.", "known_error": "These weren't themselves checked against measurements. In 356 oxide cells both constants were a median 2% above those of a method in VASP, whose static constant erred by about 25% against measured oxides. That one was 1.6 to 1.8 times too high for five of nine films with much La or Zr, and only 0.4 to 0.6 of the four highest measured constants, those of Nb₂O₅, SrTa₂O₆, LaLuO₃ and a bismuth borate.", "electronic_dielectric_constant": 3.82, "static_dielectric_constant": 16.1, "mean_born_charges_e": {"La": 4.38, "O": -2.3, "Si": 3.64, "Ta": 5.79, "Ti": 4.04}}, "notes_on_the_results": {"remarks": ["One melt gave no relaxation. The relaxation stalled."]}, "run_times": ["r²SCAN+rVV10 relaxation, perturbation theory with a field and Allen–Feldman sums in our DFT code (101 atoms): 738 s on 16 vCPUs (AMD EPYC)."]}